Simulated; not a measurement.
{"formula": "Cr3Ti4(PO4)6", "space_group": "P-1", "property": "refractive index and optical absorption", "method": {"name": "r²SCAN+U by independent particles, moved to HSE06's gap, without excitons, local fields, phonons or spin–orbit coupling", "program": "dft", "known_error": "We have no test on magnets, and in our tests on 54 other crystals with direct gaps over 1.2 eV, it missed the refractive index measured below the gap by 3% on average."}, "notes": ["In a magnet one shift for all transitions is crude, and those within an ion's own shell, which colour many such crystals, are missing.", "The onsets share the error of HSE06's gap. In our tests on 44 magnetic insulators of 3d metals, HSE06 missed the measured gap, mostly an edge of absorption, by 0.7 eV on average, and was usually too wide.", "The remaining notes are on the crystal's structure and ground state.", "In our tests on oxides, the gap in r²SCAN with a U missed measured ones by 0.5 eV on average, and was about as often too wide as too narrow.", "r²SCAN+U can choose the wrong magnetic order, or give one to a crystal that really has none."], "caution": "Some of these results are doubtful; see the notes after them.", "values": {"refractive_index_at_long_wavelengths": 1.79, "electronic_permittivity": 3.19, "refractive_index_at_589_nm": 1.82, "refractive_index_at_589_nm_by_polarisation": {"at 57° from c": 1.79, "at 29° from a": 1.82, "at 39° from b": 1.84}, "birefringence_at_long_wavelengths": 0.05, "birefringence_at_589_nm": 0.058, "abbe_number": null, "onset_of_direct_absorption_at_1_per_μm_eV": 3.21, "onset_above_band_gap_eV": 0.48, "onset_of_direct_absorption_at_10_per_μm_eV": 5.95, "direct_absorption_at_589_nm_per_μm": 0, "efficiency_of_an_ideal_solar_cell_0.5_μm_thick_by_direct_absorption_percent": 3.1}, "structure": {"cell": {"a": 6.38, "b": 8.105, "c": 9.475, "alpha": 105.95, "beta": 106.82, "gamma": 101.64}, "sites": [["Cr", "1a", 0, 0, 0], ["Cr", "2i", 0.2589, 0.8023, 0.2663], ["Ti", "2i", 0.0365, 0.7079, 0.5176], ["Ti", "2i", 0.3887, 0.4584, 0.1202], ["P", "2i", 0.1012, 0.5997, 0.84], ["P", "2i", 0.2259, 0.1412, 0.7698], ["P", "2i", 0.4107, 0.2412, 0.3784], ["O", "2i", 0.0241, 0.1924, 0.6714], ["O", "2i", 0.0823, 0.5583, 0.666], ["O", "2i", 0.1247, 0.7914, 0.9266], ["O", "2i", 0.1167, 0.5286, 0.1618], ["O", "2i", 0.1988, 0.9452, 0.698], ["O", "2i", 0.2221, 0.189, 0.9398], ["O", "2i", 0.2601, 0.2958, 0.471], ["O", "2i", 0.308, 0.5415, 0.9228], ["O", "2i", 0.3011, 0.048, 0.2625], ["O", "2i", 0.3498, 0.7284, 0.5025], ["O", "2i", 0.4341, 0.3611, 0.2793], ["O", "2i", 0.4567, 0.2581, 0.7746]], "relaxed_in": "r²SCAN+U (U = 1 eV on Cr and 1.4 eV on Ti)", "starting_structure": "a calculated one from the Materials Project"}, "ground_state": {"method": "r²SCAN+U", "program": "dft", "energy_above_hull_meV_per_atom": 21, "magnetic_order": "antiferromagnetic"}, "notes_on_the_results": {"notes": ["Every transition is moved up by 1.18 eV, which makes the least direct gap 2.72 eV, as in HSE06. That is also its band gap.", "The transition across r²SCAN+U's least direct gap is forbidden or nearly so: its Kane energy 2|p|²/m is under 0.01 eV. No transition at that point up to 3.0 eV higher has a mean Kane energy of 1 eV.", "Direct absorption that is under 1 per μm, but can still matter in a thick piece, begins at the least direct gap of 2.72 eV.", "Some polarisation reaches 1 per μm at 2.96 eV, but from 3.02 to 3.18 eV none does, and only at 3.65 eV do they all. The first polarisation lies at 43° from a and the last at 40° from b, 53° apart. In between, the strongest absorption falls back to 0.26 per μm, at 3.07 eV.", "Up to 10 eV, the mean ε₂, smoothed, has peaks of 0.27 at 4.0 eV, 1.9 at 7.0 eV and 3.0 at 9.2 eV.", "The mean index rises by 0.0275 from 656 to 486 nm, for an Abbe number of 29.8, which doesn't count, since the crystal absorbs at or near those wavelengths.", "Sunlight (AM1.5G) offers 3.8 mA/cm² above the band gap of 2.72 eV, of which a film 500 nm thick on a mirror, with no reflection at its front, absorbs 1.4. With only the radiative loss of a perfect absorber with that gap, a film's efficiency would be 3.1%.", "A weaker band lies below the main absorption, and the onset at 1 per μm may be either's."]}, "run_times": {"this_property": ["HSE06 single point with band energies (74 atoms, 8 k-points, bands at 1 k-point, spin-polarised): 2.2 min on 32 vCPUs (AMD EPYC).", "r²SCAN+U single point with independent-particle optics (74 atoms, 48 k-points, 265 empty bands, spin-polarised): 54 min on 32 vCPUs (AMD EPYC).", "r²SCAN+U single point with independent-particle optics (74 atoms, 48 k-points, 1 k-point for the optics, 169 empty bands, spin-polarised): 8.9 min on 16 vCPUs (AMD EPYC).", "Together these used 32 vCPU-hours."]}}